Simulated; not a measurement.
{"formula": "Li2MgRhO4", "space_group": "P2/m", "property": "optical response and colour of a metal", "method": {"name": "r²SCAN", "program": "dft", "known_error": "In our tests on 21 metals, its reflectance near 633 nm missed the measured one by 4 percentage points in the median, but by 19 to 28 in copper, TiN and AuAl₂, and in an earlier test by 38 in VN."}, "notes": ["The spectrum is that of independent particles, without local fields or spin–orbit coupling. The free electrons' damping isn't calculated, but taken as 0.1 eV. The transitions between bands are smeared by 0.1 eV, and their lifetimes, which would smooth peaks and dips, are left out.", "A reflectance is a flat surface's at normal incidence, and the colour is that of its mirror reflection in daylight. They and ε are means over polarisations. The film is free-standing and has that mean ε, and the sunlight is AM1.5G. The sphere is far smaller than the wavelength, and a value for a range is a mean over photon energy. The dip is the lowest clear local minimum from 390 to 750 nm, and its place is only rough.", "These are the figures of the magnetic order that is given, and can change much with that order. The plasma energy and colour can be far off if the moments are false.", "The lowest plasmon is taken as the first energy at which ε₁ rises through zero with an ε₂ under 2, or under 5 if that zero is sharp. The strongest peak of energy loss can lie far higher.", "The remaining notes are on the crystal's structure and ground state.", "Without a U, r²SCAN can turn an insulating oxide or halide with moments into a metal.", "r²SCAN can give a metal moments that are too large, or that the real one lacks, and can choose the wrong order."], "caution": "The crystal's structure or ground state is in some doubt; see the notes after the results.", "structure": {"cell": {"a": 5.074, "b": 2.99, "c": 5.068, "beta": 108.9}, "sites": [["Li", "1a", 0, 0, 0], ["Li", "1e", 0.5, 0.5, 0], ["Mg", "1f", 0, 0.5, 0.5], ["Rh", "1g", 0.5, 0, 0.5], ["O", "2m", 0.2494, 0, 0.7317], ["O", "2n", 0.2674, 0.5, 0.2687]], "relaxed_in": "r²SCAN", "starting_structure": "a calculated one from the Alexandria database"}, "values": {"unscreened_plasma_energy_of_free_electrons_eV": 1.38, "least_unscreened_plasma_energy_over_polarisations_eV": 0.62, "polarisation_of_plasmon_and_onset": "in the direction in which the crystal conducts best", "lowest_plasmon_eV": 0.8, "interband_onset_eV": null, "width_of_clear_window_above_plasmon_eV": 0.79, "reflectance_percent": {"450 nm": 18, "550 nm": 13, "633 nm": 18, "650 nm": 22}, "permittivity_at_633_nm": {"ε1": 3.4, "ε2": 2.6}, "dip_in_reflectance": {"wavelength_nm": 570, "reflectance_percent": 12}, "interband_ε2": {"0.5 eV": 6.7, "0.75 eV": 1.2, "1 eV": 0.35, "1.25 eV": 0.48, "1.5 eV": 1.7, "2 eV": 2.4, "3 eV": 2.2, "5 eV": 5.7}, "colour_CIELAB": {"L*": 44, "a*": 8, "b*": -9, "C*": 11}, "sunlight_absorbed_by_an_opaque_piece_percent": 80, "daylight_through_a_10_nm_film_percent": 83, "width_of_hyperbolic_range_eV": 0.24, "absorption_of_a_small_sphere_in_water_um2_per_um3": {"400 to 700 nm": 7.8, "700 to 1350 nm": 2.5}, "mean_interband_ε2_from_800_to_2500_nm": 1.4}, "ground_state": {"method": "r²SCAN", "program": "dft", "energy_above_hull_meV_per_atom": 20, "magnetic_order": "ferromagnetic", "kind_of_order_is_decided_in_this_method": false}, "notes_on_the_results": {"notes": ["The free electrons' plasma energy is 1.38 eV (1.7 along b, 1.6 at 18° from a and 0.6 at 37° from c). The plasmon is given for light polarised in the direction in which the crystal conducts best. With the transitions between bands, the lowest plasmon lies at 0.80 eV, where that polarisation's ε₁ rises through zero and ε₂, with the free electrons' part, is 1.2.", "Up to 8 eV, the mean ε₂ of the transitions between bands has local peaks of 4.6 at 1.7 eV, 2.2 at 2.9 eV, 3.5 at 3.8 eV and 8.8 at 5.9 eV. For light polarised in the direction in which the crystal conducts best, the ε₂ of the transitions between bands is already over 1 at 0.3 eV, the lowest energy that is looked at, so no onset is given. But it falls under 1 higher up. Counting only energies below 5 eV, it stays there longest from 0.71 eV, and that stretch ends at 1.59 eV. It stays under 1 from the plasmon up to 1.59 eV, which is a clear window of 0.79 eV.", "At 633 nm, depending on the polarisation, the reflectance runs from 17 to 20%, a contrast of 3 points.", "Between 0.5 and 5 eV, a small sphere of it in water absorbs with its most prominent peak at 0.80 eV, where its cross-section for each volume is 19 μm² per μm³ and ε is −3.3 + 1.7i for the polarisation that absorbs most. The sphere's plasmon needs ε₁ near −3.5 and a small ε₂.", "From 0.64 eV to 0.88 eV the crystal is hyperbolic: ε₁ is negative for one polarisation and positive for another, and in both larger in size than ε₂. The loss matters least at 0.76 eV, where ε is −4.6 + 2.3i at 8° from a and 3.0 + 0.90i nearly perpendicular to the ab plane. Its lower end is set by the positive ε₁, and just beyond it ε is 1.8 + 1.9i nearly perpendicular to the ab plane. Its upper end is set by the negative ε₁, and just beyond it ε is −0.95 + 0.98i at 8° from a.", "The remaining notes are on the crystal's structure and ground state.", "The magnetic order is undecided, since the lowest states are too close to rank with confidence.", "The ground state leaves out spin–orbit coupling, which is strong on Rh, and can change or remove the moments, and with them the order and any gap."]}, "run_times": {"this_property": ["r²SCAN single point with independent-particle optics (8 atoms, 1,440 k-points, 720-point k-mesh for the optics, 60 bands, k·p interpolation between the k-points, spin-polarised): 30 s on 16 vCPUs (AMD EPYC)."]}}